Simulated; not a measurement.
{"formula": "Sr2GaSbS5", "space_group": "Cmc2_1", "property": "band gap under pressure", "method": {"name": "r²SCAN, from cells of slightly less and more volume with the shape and atoms relaxed, at 0 K", "program": "dft", "known_error": "In our tests of r²SCAN on nine mostly stiff crystals without moments, the gap's dE/d ln V was on average 1.0 eV from the measured one and its dE/dP 7 meV per GPa, though a soft crystal's error per GPa can be many times that."}, "notes": ["The slopes leave out spin–orbit coupling, which can change them.", "The remaining notes are on the crystal's structure and ground state.", "The gap in r²SCAN is typically 20 to 30% too narrow, by our tests."], "caution": "Some of these results are doubtful; see the notes after them.", "values": {"gap_slope_with_pressure_meV_per_GPa": -31.3, "gap_slope_with_log_volume_eV": 1.47, "least_direct_gap_slope_with_log_volume_eV": 0.44, "hydrostatic_bulk_modulus_GPa": 47.0}, "structure": {"cell": {"a": 3.949, "b": 17.59, "c": 12.548}, "sites": [["Sr", "4a", 0, 0.1132, 0], ["Sr", "4a", 0, 0.1268, 0.3528], ["Ga", "4a", 0, 0.452, 0.2653], ["Sb", "4a", 0, 0.202, 0.6461], ["S", "4a", 0, 0.0153, 0.6749], ["S", "4a", 0, 0.2858, 0.0006], ["S", "4a", 0, 0.3249, 0.3078], ["S", "4a", 0, 0.3405, 0.6745], ["S", "4a", 0, 0.4917, 0.9253]], "relaxed_in": "r²SCAN", "starting_structure": "a calculated one from the Alexandria database"}, "ground_state": {"method": "r²SCAN", "program": "dft", "energy_above_hull_meV_per_atom": 31, "band_gap_eV": 1.59, "band_gap_with_spin_orbit_eV": 1.57, "magnetic_order": "none"}, "notes_on_the_results": {"notes": ["With 2% less and more volume (steps of 0.02 in ln V), and the shape and atoms relaxed, the pressure changes by +0.99 and −0.89 GPa, which is a bulk modulus of 47.0 GPa. Each 1% of volume changes a by 0.24%, b by 0.36% and c by 0.40%.", "The r²SCAN gap changes by −32 meV when squeezed and by +27 meV when stretched, so dE/d ln V is 1.47 eV and dE/dP is −31.3 meV per GPa.", "The least direct gap changes by −10 meV when squeezed and by +7 meV when stretched, so its dE/d ln V is 0.44 eV and its dE/dP is −9.3 meV per GPa.", "Its elastic constants didn't settle whether the structure is mechanically stable, and these results are for it with its symmetry kept.", "A slope of under 1 eV in the volume is within the method's error, so even its sign is unsure."]}, "run_times": {"this_property": ["r²SCAN relaxation in a fixed cell, 6 runs (18 atoms, 120 k-points): from 26 s (4 steps) to 44 s (6 steps) on 16 vCPUs (AMD EPYC), summing to 3.7 min.", "r²SCAN single point with band energies, 3 runs (18 atoms, 24 k-points, bands at 56 k-points): 17 to 18 s each on 16 vCPUs (AMD EPYC), summing to 53 s.", "Together these used 73 vCPU-minutes."]}}